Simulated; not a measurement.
{"formula": "Ag2GaGeS4", "space_group": "I-4", "property": "orbital make-up of the electronic states", "method": {"name": "r²SCAN, with Löwdin's projections of the states", "program": "our DFT code", "known_error": "In our tests on 61 crystals, our DFT code and VASP agreed within 0.05 eV on a centre and 1 point on a share nine times in ten, but another choice of orbitals often changes a share by 10 to 60% of itself, and typically moves a centre by 0.1 eV, or by 0.3 for an early metal's d and 0.7 for a metal's p."}, "notes": ["Our DFT code projects the states on free atoms' orbitals, made orthogonal by Löwdin's method, and our own script averages over energy, so counts and shares are approximate.", "A shell's centre is the mean energy of the middle 80% of its filled states, over all its element's atoms, and its marks are the means around their 10% and 90% points. Its count includes its share of the bonds, so a formally empty shell has one too.", "Energies are from the Fermi level, and states are counted down to −12 eV, or −17 for Ga 4s, Ga 4p, Ge 4s, Ge 4p and S 3p. A shell may have gaps between its marks, so its centre is a mean and needn't be a level. Weight in a distant band can pull a mark far out, and the centre too.", "Densities of states are of both spins, and are converged to about 5%, except beside narrow peaks and in dips. Those at the Fermi level are averaged over about 0.1 eV, so beside a steep edge they take in its tail.", "The rest of the states lies in shells that aren't named, such as most elements' outer s, or in no orbital, as between the atoms. Most metals' empty p shells aren't projected on, so their neighbours' counts and shares take in part of that weight."], "caution": "The crystal's structure or ground state is in some doubt; see the notes after the results.", "values": {"filled_shells": {"Ag 4d": {"electrons_per_atom": 9.8, "centre_eV": -4.17, "lower_mark_eV": -5.4, "upper_mark_eV": -2.4}, "Ga 4s": {"electrons_per_atom": 1.0, "centre_eV": -9.3, "lower_mark_eV": -15.0, "upper_mark_eV": -5.4}, "Ga 4p": {"electrons_per_atom": 1.7, "centre_eV": null, "lower_mark_eV": null, "upper_mark_eV": -2.9}, "Ge 4s": {"electrons_per_atom": 1.6, "centre_eV": -8.56, "lower_mark_eV": -14.7, "upper_mark_eV": -0.5}, "Ge 4p": {"electrons_per_atom": 1.9, "centre_eV": null, "lower_mark_eV": null, "upper_mark_eV": -3.1}, "S 3p": {"electrons_per_atom": 4.7, "centre_eV": -4.27, "lower_mark_eV": -7.0, "upper_mark_eV": -1.8}}, "states_at_the_fermi_level_per_eV_per_atom": 0.26, "mean_states_per_eV_per_atom_in_ranges_from_the_fermi_level": {"−1.5 to 0 eV": 0.11, "−0.3 to 0 eV": 0.33, "0 to 0.3 eV": 0.22, "0 to 1.5 eV": 0.096}, "shares_at_the_fermi_level_percent": {"S 3p": 57, "Ge 4s": 25, "Ag 4d": 5, "Ga 4p": 3, "Ga 4s": 1, "the rest": 8}, "states_at_the_fermi_level_per_eV_per_atom_of_its_element": {"Ag 4d": 0.048, "Ga 4s": 0.02, "Ga 4p": 0.067, "Ge 4s": 0.53, "Ge 4p": 0.006, "S 3p": 0.3}}, "structure": {"cell": {"a": 5.771, "c": 10.85}, "sites": [["Ag", "2a", 0, 0, 0], ["Ag", "2c", 0, 0.5, 0.25], ["Ga", "2b", 0, 0, 0.5], ["Ge", "2d", 0, 0.5, 0.75], ["S", "8g", 0.221, 0.2397, 0.6209]], "relaxed_in": "r²SCAN", "starting_structure": "a calculated one from the Alexandria database"}, "ground_state": {"method": "r²SCAN", "program": "our DFT code", "energy_above_hull_meV_per_atom": 112, "magnetic_order": "ferromagnetic", "kind_of_order_is_decided_in_this_method": false}, "notes_on_the_results": {"notes": ["Part of Ga 4p lies far down, among the s bands, which pull its lower mark down to −14.4 eV, and can pull its centre too, which comes out at −7.72 eV, so neither is given as a value.", "Part of Ge 4p lies far down, among the s bands, which pull its lower mark down to −14.1 eV, and can pull its centre too, which comes out at −6.39 eV, so neither is given as a value.", "Within 1.5 eV of the Fermi level the density of states, per eV and atom and averaged over about 0.1 eV, is highest (0.53) at the lower end of that range. Unaveraged, it is under 0.002, as in a gap or a very light band, from about +0.53 to +1.18 eV.", "The remaining notes are on the crystal's structure and ground state.", "The magnetic order is undecided, since the lowest states are too close to rank with confidence. DFT often gives a metal weak moments that the real one lacks, so this one's may not be real."]}, "run_times": {"this_property": ["Our DFT code, r²SCAN single point with density of states (8 atoms, 7×7×7 k-mesh, 13×13×13 k-mesh for the density of states, spin-polarised): 2.2 min on 16 vCPUs (Intel Xeon)."]}}